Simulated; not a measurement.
{"formula": "Na2Sn(OH)6", "space_group": "R-3", "property": "orbital make-up of the electronic states", "method": {"name": "r²SCAN+rVV10, with Löwdin's projections of the states", "program": "our DFT code", "known_error": "In our tests on 61 crystals, our DFT code and VASP agreed within 0.05 eV on a centre and 1 point on a share nine times in ten, but another choice of orbitals often changes a share by 10 to 60% of itself, and typically moves a centre by 0.1 eV, or by 0.3 for an early metal's d and 0.7 for a metal's p."}, "notes": ["Our DFT code projects the states on free atoms' orbitals, made orthogonal by Löwdin's method, and our own script averages over energy, so counts and shares are approximate.", "A shell's centre is the mean energy of the middle 80% of its filled states, over all its element's atoms, and its marks are the means around their 10% and 90% points. Its count includes its share of the bonds, so a formally empty shell has one too.", "What a shell has below the lowest energy that is counted, as in the 2s bands of N, O and F, is left out, so its count can be short.", "Energies are from the valence-band top, and states are counted down to −12 eV, or −17 for Sn 5s. A shell may have gaps between its marks, so its centre is a mean and needn't be a level. Weight in a distant band can pull a mark far out, and the centre too.", "The shares of the highest filled and the lowest empty state are means over any states that are degenerate with them. Those within 0.3 eV can differ, since a flatter band nearby can outweigh that state.", "These states are calculated without spin–orbit coupling, which would split Sn 5p.", "The remaining notes are on the crystal's structure and ground state.", "A real form can lie above another if it is made at high pressure or temperature. DFT can also misrank two forms, as r²SCAN puts rutile above anatase, and hcp Co above bcc.", "The gap in r²SCAN+rVV10 is typically 20 to 30% too narrow, by our tests."], "caution": "Some of these results are doubtful; see the notes after them.", "values": {"filled_shells": {"Sn 5s": {"electrons_per_atom": 0.7, "centre_eV": -6.29, "lower_mark_eV": -7.1, "upper_mark_eV": -3.6}, "Sn 5p": {"electrons_per_atom": 1.0, "centre_eV": -3.77, "lower_mark_eV": -5.6, "upper_mark_eV": -1.8}, "O 2p": {"electrons_per_atom": 5.1, "centre_eV": -2.1, "lower_mark_eV": -5.4, "upper_mark_eV": -0.3}, "H 1s": {"electrons_per_atom": 0.3, "centre_eV": -4.86, "lower_mark_eV": -6.3, "upper_mark_eV": -3.6}}, "shares_within_0.3_eV_of_the_valence_band_top_percent": {"O 2p": 99, "the rest": 1}, "shares_within_0.3_eV_of_the_conduction_band_bottom_percent": {"H 1s": 14, "Sn 5s": 14, "O 2p": 12, "the rest": 59}, "shares_of_the_highest_filled_state_percent": {"O 2p": 99, "the rest": 1}, "shares_of_the_lowest_empty_state_percent": {"H 1s": 14, "Sn 5s": 14, "O 2p": 10, "the rest": 62}}, "structure": {"cell": {"a": 5.875, "c": 13.922}, "sites": [["Na", "6c", 0, 0, 0.333], ["Sn", "3a", 0, 0, 0], ["O", "18f", 0.0017, 0.296, 0.0813], ["H", "18f", 0.039, 0.2787, 0.1476]], "relaxed_in": "r²SCAN+rVV10", "starting_structure": "a measured one from the Crystallography Open Database"}, "ground_state": {"method": "r²SCAN+rVV10", "program": "our DFT code", "energy_above_hull_meV_per_atom": 8, "magnetic_order": "none"}, "notes_on_the_results": {"notes": ["The rest of the states lies in shells that aren't named, such as most elements' outer s, or in no orbital, as between the atoms. At the conduction-band bottom it is so large that the named shells are a poor description. Most metals' empty p shells aren't projected on, so their neighbours' counts and shares take in part of that weight.", "The remaining notes are on the crystal's structure and ground state.", "The crystal lies 8 meV per atom above another structure of this formula, one from OQMD in space group P-3."]}, "run_times": {"this_property": ["Our DFT code, r²SCAN+rVV10 single point with density of states (15 atoms, 6×6×6 k-mesh, 12×12×12 k-mesh for the density of states): 11 s on 16 vCPUs (AMD EPYC)."]}}